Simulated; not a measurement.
{"formula": "NaInPaBr6", "space_group": "P-31c", "property": "magnetic ordering temperature, exchange couplings and magnons", "method": {"name": "r²SCAN+rVV10 fit to collinear orders' energies, with a classical Monte Carlo", "program": "The DFT code and UppASD 6.0.2", "known_error": "Our tests had too few crystals with such spins to give its error."}, "notes": ["These values belong to the calculated collinear order, which may well not be the real one, and another order would have others.", "The couplings are from the energies of collinear orders, with the relaxed crystal held. 9 runs were made, in cells of up to 36 atoms. The k-meshes have 9 to 18 points.", "The remaining notes are on the crystal's structure and ground state.", "Few compounds of Pa have been made, so a missing competing phase is likelier than usual.", "A partly filled 5f shell has several states in r²SCAN, and a calculation can end in one that is up to 0.1 eV per atom above the lowest, with another gap and another ranking of the magnetic orders.", "r²SCAN puts the filled 5f levels of protactinium too high and the empty ones too low, so the real gap may be much wider than r²SCAN's, as it was by 1.5 to 2 eV in our tests of three dioxides.", "With spin–orbit coupling a gap in r²SCAN+rVV10 is usually too narrow, so it needn't be nearer the real one than the gap without.", "r²SCAN+rVV10 can choose the wrong magnetic order, or give one to a crystal that really has none."], "caution": "Some of these results are doubtful; see the notes after them.", "values": {"curie_temperature_K": null}, "structure": {"cell": {"a": 7.417, "c": 13.499}, "sites": [["Na", "2c", "1/3", "2/3", 0.25], ["In", "2b", 0, 0, 0], ["Pa", "2d", "2/3", "1/3", 0.25], ["Br", "12i", 0.0128, 0.3711, 0.6295]], "relaxed_in": "r²SCAN+rVV10", "starting_structure": "a calculated one from the Alexandria database"}, "ground_state": {"method": "r²SCAN+rVV10", "program": "dft", "energy_above_hull_meV_per_atom": 22, "magnetic_order": "ferromagnetic", "kind_of_order_is_decided_in_this_method": false}, "notes_on_the_results": {"notes": ["The fit is too poor for any of the figures below to be given as a value. Such a misfit comes from couplings of more than two spins, from orbitals that are filled differently in different orders, or from longer couplings than could be fitted.", "They are fitted to E = −Σ J e·e over pairs of unit vectors, so a positive J favours parallel spins. There are 2 couplings, out to 8.0 Å, which take in those of longer bonds. Of the couplings, 1 is too small to tell from none, and taken as none. The fit misses the energies by 0.03 meV per spin, where those energies span 0.07 meV per spin. The spins are Pa 1.0 μB, by the orders' net moments. Spin–orbit coupling is left out, and the functional describes the f moments of Pa badly, so what follows may be far from the truth.", "No coupling reaches 0.01 meV, so its spins are as good as free, and there are no values.", "The remaining notes are on the crystal's structure and ground state.", "The ground state's moments on protactinium are the spins alone, without the orbital moments that spin–orbit coupling brings. The real moments on protactinium, and their order, may be quite different, or they may vanish.", "The magnetic order is undecided, since the lowest states are too close to rank with confidence. The spins lie 7.4 Å or more apart and hardly couple, so they would be paramagnetic at all but the lowest temperatures."]}, "run_times": {"this_property": ["r²SCAN+rVV10 single point, 2 runs (18 atoms, 18 k-points, spin-polarised): 33 to 51 s each on 4 vCPUs (Intel Xeon).", "r²SCAN+rVV10 single point, 7 runs (36 atoms, spin-polarised): from 10 s to 33 s (both of those: 12 k-points) on 16 vCPUs, summing to 2.4 min.", "Together these used 43 vCPU-minutes."]}}